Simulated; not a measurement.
{"formula": "MgBeSn2P4", "space_group": "I-4", "property": "point defect", "of": {"defect": "Mg on Sn's site", "site": ["Sn", "2d", 0, 0.5, 0.75]}, "method": {"name": "DD-RSH-CAM supercell at one k-point, with the atoms held where r²SCAN left them after a search in PBEsol, and corrected for its size", "program": "VASP 6.6.1, with our DFT code for the band gap and the permittivities, and pydefect 0.10.1 for the correction", "known_error": "This sort of defect wasn't checked systematically, but donors' levels deeper than 0.1 eV were 0.4 eV from measured ones on average, and anion vacancies' 0.2 eV."}, "notes": ["Each charge's spin was chosen at a k-point that splits degenerate levels, and in PBEsol unless another came close there, so a higher one may be the true one. Only the nearest neighbours are listed, so longer bonds may be left out.", "The remaining notes are on the crystal's structure and ground state.", "The gap in r²SCAN is typically 20 to 30% too narrow, by our tests."], "caution": "Some of these results are doubtful; see the notes after them.", "values": {"host_band_gap_eV": 1.98, "stable_charges": [0, -1, -2], "transition_levels": [{"charges": "0/-1", "above_valence_band_eV": null, "below_conduction_band_eV": null}, {"charges": "-1/-2", "above_valence_band_eV": null, "below_conduction_band_eV": null}]}, "structure": {"cell": {"a": 5.613, "c": 11.34}, "sites": [["Mg", "2a", 0, 0, 0], ["Be", "2c", 0, 0.5, 0.25], ["Sn", "2b", 0, 0, 0.5], ["Sn", "2d", 0, 0.5, 0.75], ["P", "8g", 0.2251, 0.2739, 0.1346]], "relaxed_in": "r²SCAN", "starting_structure": "a calculated one from the Open Quantum Materials Database"}, "ground_state": {"method": "r²SCAN", "program": "our DFT code", "energy_above_hull_meV_per_atom": 30, "magnetic_order": "none"}, "notes_on_the_results": {"notes": ["Charges from +2 to −2 were calculated, in a supercell of 48 atoms whose images lie 10.5 Å apart. There, at one mean-value k-point, away from Γ, VASP relaxed 15 defect structures with PBEsol, and then, with r²SCAN, the best at each charge that the defect held. A relaxation stops, often at its first step in the second functional, once it is predicted to gain under 4 meV more in the first or 8 meV in the second, and that gain is counted. One that runs out of steps may have up to 50 meV left. The size correction (after Kumagai and Oba) uses a static permittivity of 11.4 to 11.7 by axis. Of two sites it is on the one that is lowest at a charge of −2, by 0.32 eV in PBEsol. Its other charges were started only there, and on another site its levels may differ.", "VASP then ran DD-RSH-CAM on five of the defect's structures and on the perfect cell, with the atoms held. Those are the states that were stable in r²SCAN or might become so, and the hybrid hasn't tested any other charge. The valence-band top is the perfect cell's highest level, moved by r²SCAN's step from its k-point to the true top, and the gap of 2.0 eV is DD-RSH-CAM's by our DFT code. These values leave out spin–orbit coupling, which narrows the ground state's gap by 0.02 eV. DD-RSH-CAM's share of exact exchange falls from 100% at short range to 11% at long range, which is the inverse of the crystal's electronic permittivity, and is half way between at 0.4 Å.", "A carrier is widely spread in the hybrid. In so small a cell its exchange with itself and the size correction then make its level too deep, so that isn't settled. In our tests such acceptors came out 0.15 to 0.35 eV deeper than measured.", "As the Fermi level rises through the gap, the defect's charge goes from 0 to −1, then −2. (0/−1) isn't settled, and came out 0.22 eV above the valence-band top and 1.76 eV below the conduction-band bottom. (−1/−2) isn't settled, and came out 0.58 eV above the valence-band top and 1.40 eV below the conduction-band bottom. No positive state was found to be stable in the gap (though the crossing (+1/0) lies only 0.15 eV inside the valence band).", "Counting from the valence-band top, the study from r²SCAN's energies, in HSE06's gap of 1.9 eV, has (0/−1) not settled; (−1/−2) at 0.33 eV. That puts (−1/−2) 1.55 eV below HSE06's conduction-band bottom.", "At a charge of −2, it has 4 P at 2.53 Å, where Sn had 4 P at 2.54 Å. At a charge of −1, with one unpaired electron and 54% of the atoms' spin on four P, it has 4 P at 2.52 to 2.57 Å, where Sn had 4 P at 2.54 Å. At a charge of 0, with two unpaired electrons and 57% of the atoms' spin on five P, it has 4 P at 2.54 to 2.58 Å, where Sn had 4 P at 2.54 Å.", "At a charge of 0 and −1 a carrier has a wide orbital, which in so small a cell gains up to 0.20 eV too much by exchange with itself, so it may be bound that much less."]}, "run_times": {"this_property": ["Our DFT code, r²SCAN DFPT permittivity and Born charges with their ground state (8 atoms, 75 k-points, further k-points of its own for the field's response): 16 s on 16 vCPUs (AMD EPYC).", "Our DFT code, RPA@r²SCAN dielectric matrix at one q-point with its ground state (8 atoms, 4 k-points, 745 empty bands, 150 eV screening cutoff): 9 s on 16 vCPUs (AMD EPYC).", "Our DFT code, DD-RSH-CAM single point (8 atoms, 75 k-points): 42 s on 16 vCPUs (AMD EPYC).", "Our DFT code, DD-RSH-CAM's screened stand-in single point with band energies (8 atoms, 75 k-points, bands at 3 k-points): 45 s on 16 vCPUs (Intel Xeon 6975P-C).", "Our DFT code, r²SCAN single point (8 atoms, 4×4×4 k-mesh): 4 s on 4 vCPUs (AMD EPYC).", "Our DFT code, HSE06 single point with band energies (8 atoms, 75 k-points, bands at 3 k-points): 85 s on 16 vCPUs (Intel Xeon).", "Our DFT code, r²SCAN single point with band energies (8 atoms, 5×5×5 k-mesh, bands at 4 k-points): 6 s on 4 vCPUs (Intel Xeon 6975P-C).", "Our DFT code, r²SCAN DFPT Γ-point phonons, permittivity and Born charges with their ground state (8 atoms, 75 k-points, further k-points of its own for the field's response): 62 s on 4 vCPUs (Intel Xeon Platinum 8488C).", "pydefect, finite-size charge corrections, 19 runs: 2 to 4 s each on 4 vCPUs, summing to 49 s.", "Its runs, timed or not, include those on the perfect crystal, and the semilocal search for the defect's structures."]}}